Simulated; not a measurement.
{"formula": "Ni2IrPt", "space_group": "R-3m", "property": "magnetocrystalline anisotropy and orbital moments", "method": {"name": "r²SCAN with spin–orbit coupling, in the projected form, by second variation, summed by tetrahedra", "program": "dft", "known_error": "On 20 ferromagnetic metals in our tests, given their measured structures and orders, it had the measured easy direction for 16 and the anisotropy constant within a factor of two for 10, but another order can reverse its sign. r²SCAN has no unique form for spins that can tilt. On 60 random magnets with small cells, in the DFT code but with smearing, older PAW data and coarser k-meshes, the spin–orbit part in its multicollinear form, which we trust less, differed from the projected form's by a median of 21%, and had the other sign for 6. In the projected form, second variation came within 10% of self-consistent runs for 56 of the 58 of those that had both."}, "notes": ["With so heavy an element, second variation can be a third off a self-consistent result.", "The anisotropy is for 0 K, and includes the dipolar energy. We haven't tested the orbital moments against measurements.", "The remaining notes are on the crystal's structure and ground state.", "r²SCAN can give a metal moments that are too large, or that the real one lacks, and can choose the wrong order."], "values": {"anisotropy_constant_MJ_per_m3": -1.81, "anisotropy_energy_meV_per_magnetic_atom": -0.29, "easy_plane_at_right_angles_to": "c", "direction_is_clear_of_the_k_point_error": true, "orbital_moments_μB": {"spins along c": {"Ni": 0.044, "Pt": 0.027}, "spins along a": {"Ni": 0.014, "Pt": 0.053}}}, "structure": {"cell": {"a": 2.679, "c": 25.097}, "sites": [["Ni", "6c", 0, 0, 0.2516], ["Ir", "3a", 0, 0, 0], ["Pt", "3b", 0, 0, 0.5]], "relaxed_in": "r²SCAN", "starting_structure": "a calculated one from the Alexandria database"}, "ground_state": {"method": "r²SCAN", "program": "dft", "energy_above_hull_meV_per_atom": 40, "magnetic_order": "antiferromagnetic"}, "notes_on_the_results": {"notes": ["In the calculated order, spins are parallel out to 2.68 Å, and opposed in all of the Ni–Ni pairs at 4.38 Å and in none at 4.54 Å. The real crystal's pattern can be another.", "Spin–orbit coupling is added to the collinear state by second variation. In r²SCAN the spin moments within atomic spheres are Ni ±0.86, Pt ±0.17 μB.", "The spins lie in the plane at right angles to c. Along c they cost 0.294 meV per magnetic atom more, so K = −1.81 MJ/m³, to within about 0.19 from the k-points and how they are summed.", "In meV per magnetic atom, the energy along a less that along c is made of −0.216 from spin–orbit coupling in second variation with smearing, −0.063 from removing the smearing and −0.015 from the dipolar fields between the atoms (without a sample's shape). Half the change in each element's spin–orbit energy is Ni +0.172, Ir −0.216, Pt −0.133. That splits what two elements cause together equally between them, and would add up to the first part if second order were exact.", "Orbital moments are means over a site's atoms, projected on orthogonalised (Löwdin) atomic orbitals, in second variation, and positive where parallel to the atom's spin.", "The dipolar part is summed over the spin density of the run without spin–orbit coupling. It leaves out each atom's field on itself, taking an atom to be all the points that lie nearest to it.", "In its projected form, r²SCAN sees the spin density only along the direction that is being tested, so a tilt of the spins away from that direction has no exchange field.", "The finest k-mesh has 10,584 points. The directions' energies are summed on it by tetrahedra, which have no smearing but converge more slowly with the k-mesh. The density, the spin and orbital moments and the elements' shares have a Gaussian smearing of 0.1 eV. The PAW data and the cutoff, of 627 eV, are the defaults of the DFT code."]}, "run_times": {"this_property": ["r²SCAN single point (8 atoms, 392 k-points, spin-polarised): 37 s on 4 vCPUs (Intel Xeon).", "NumPy and SciPy, dipolar sum over the spin density: 5 s on 4 vCPUs (Intel Xeon).", "r²SCAN single point with force-theorem magnetic anisotropy, continued from the converged state, 3 runs (8 atoms, 392 k-points, spin-polarised): from 2.1 min to 19 min (10,584-point k-mesh for the non-self-consistent bands) on 4 vCPUs (Intel Xeon), summing to 27 min.", "Together these used 1.9 vCPU-hours."]}}